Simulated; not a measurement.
{"formula": "Y4MgCr3O12", "space_group": "P-1", "property": "orbital make-up of the electronic states", "method": {"name": "r²SCAN+U (U = 1 eV on Cr), with Löwdin's projections of the states", "program": "our DFT code", "known_error": "In our tests on eleven compounds of Cr to Ni, VASP's U, which acts on other orbitals than our DFT code's, gave the d states 1 to 9 points more of the valence edge, in one made the lowest empty state another band's, and moved the d states' centre up by up to 0.4 eV and the anion's p down by up to 0.6 in the five where those were compared, while another choice of orbitals often changes a share by 10 to 60% of itself."}, "notes": ["Our DFT code projects the states on free atoms' orbitals, made orthogonal by Löwdin's method, and our own script averages over energy, so counts and shares are approximate.", "A shell's centre is the mean energy of the middle 80% of its filled states, over all its element's atoms, and its marks are the means around their 10% and 90% points. Its count includes its share of the bonds, so a formally empty shell has one too.", "What a shell has below the lowest energy that is counted, as in the 2s bands of N, O and F, is left out, so its count can be short.", "Energies are from the valence-band top, and states are counted down to −12 eV. A shell may have gaps between its marks, so its centre is a mean and needn't be a level. Weight in a distant band can pull a mark far out, and the centre too.", "The U lowers the filled states of the shell that it acts on and raises the empty ones, so these figures depend on its size.", "The shares of the highest filled and the lowest empty state are means over any states that are degenerate with them. Those within 0.3 eV can differ, since a flatter band nearby can outweigh that state.", "The rest of the states lies in shells that aren't named, such as most elements' outer s, or in no orbital, as between the atoms. Most metals' empty p shells aren't projected on, so their neighbours' counts and shares take in part of that weight.", "The d shell of Y is wide enough to take in part of the neighbours' states, so its weight in the filled states can be too high.", "The remaining notes are on the crystal's structure and ground state.", "In our tests on oxides, the gap in r²SCAN with a U missed measured ones by 0.5 eV on average, and was about as often too wide as too narrow.", "r²SCAN+U can choose the wrong magnetic order, or give one to a crystal that really has none."], "caution": "The crystal's structure or ground state is in some doubt; see the notes after the results.", "values": {"filled_shells": {"Y 4d": {"electrons_per_atom": 1.2, "centre_eV": -3.73, "lower_mark_eV": -5.4, "upper_mark_eV": -1.8}, "Cr 3d": {"electrons_per_atom": 4.0, "centre_eV": -2.72, "lower_mark_eV": -5.2, "upper_mark_eV": -0.2}, "O 2p": {"electrons_per_atom": 5.0, "centre_eV": -3.21, "lower_mark_eV": -5.2, "upper_mark_eV": -1.5}}, "shares_within_0.3_eV_of_the_valence_band_top_percent": {"Cr 3d": 59, "O 2p": 36, "Y 4d": 2, "the rest": 3}, "shares_within_0.3_eV_of_the_conduction_band_bottom_percent": {"Cr 3d": 66, "O 2p": 27, "Y 4d": 3, "the rest": 4}, "shares_of_the_highest_filled_state_percent": {"Cr 3d": 55, "O 2p": 41, "Y 4d": 2, "the rest": 2}, "shares_of_the_lowest_empty_state_percent": {"Cr 3d": 71, "O 2p": 21, "Y 4d": 4, "the rest": 4}, "other_spins_edge_below_the_valence_band_top_eV": 0.1, "other_spins_edge_above_the_conduction_band_bottom_eV": 1.57, "top_and_bottom_have_opposite_spins": false}, "structure": {"cell": {"a": 5.24, "b": 5.526, "c": 7.577, "alpha": 90.12, "beta": 90.12, "gamma": 90.16}, "sites": [["Y", "2i", 0.0182, 0.43, 0.749], ["Y", "2i", 0.4871, 0.9353, 0.7478], ["Mg", "1a", 0, 0, 0], ["Cr", "1b", 0, 0, 0.5], ["Cr", "1e", 0.5, 0.5, 0], ["Cr", "1h", 0.5, 0.5, 0.5], ["O", "2i", 0.1045, 0.9627, 0.253], ["O", "2i", 0.1939, 0.6968, 0.5553], ["O", "2i", 0.2066, 0.6843, 0.9479], ["O", "2i", 0.3083, 0.1983, 0.5537], ["O", "2i", 0.3197, 0.209, 0.9453], ["O", "2i", 0.3925, 0.4625, 0.2487]], "relaxed_in": "r²SCAN+U (U = 1 eV on Cr)", "starting_structure": "a guess, made by putting other elements into another crystal's structure, and relaxing or resizing it with learned potentials"}, "ground_state": {"method": "r²SCAN+U", "program": "our DFT code", "energy_above_hull_meV_per_atom": 5, "magnetic_order": "ferrimagnetic"}, "notes_on_the_results": {"notes": ["The remaining notes are on the crystal's structure and ground state.", "The electrons with a U may settle in several states, and this is the lowest that a search found in this cell."]}, "run_times": {"this_property": ["Our DFT code, r²SCAN+U single point with density of states (20 atoms, 144 k-points, 880-point k-mesh for the density of states, spin-polarised): 2.1 min on 16 vCPUs (AMD EPYC)."]}}